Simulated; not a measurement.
{"formula": "YZrFe4", "space_group": "F-43m", "property": "relaxed structure and formation energy", "method": {"name": "r²SCAN", "program": "dft", "known_error": "On magnetic metals in our tests, it missed measured formation enthalpies by 0.08 eV per atom and volumes by 2% on average. Its competing phases and elements may have used any of our builds. Put on one zero, their energies agreed within 0.13 meV per atom in nine of ten, but about one magnetic run in fifty ended in another state."}, "notes": ["A learned potential took the relaxation's first steps, and DFT finished it. No distortion of lower symmetry was looked for, except any that an order of spins or orbitals brings, so the crystal may be unstable against one.", "The hull is built from a list of measured and predicted phases of these elements, in the same method. Most of those were relaxed by a learned potential and then loosely by DFT, which in a few left the potential's cell as it was.", "In our tests the cohesive energies of 22 transition metals missed by 0.4 eV per atom on average, and a compound carries its elements' errors in proportion.", "The states at the Fermi level are averaged over about 0.1 eV.", "The formation energy is relative to hcp Y (ferromagnetic in r²SCAN, unlike the real metal; the moments lower that metal by about 40 meV per Y atom), ω-Zr (lower in r²SCAN than its usual form) and ferromagnetic bcc Fe.", "Our list of phases has no other structure of this formula, so none was compared.", "The relaxed crystal is itself among the listed phases, one from the Materials Project.", "r²SCAN puts the magnetic metals Cr, Fe and Co too low in energy beside many of their compounds, so one that has been made can seem unstable, most of all where that element is among its competing phases. In our tests, the formation energies of CoSb, Co₂P, Zr₂Co, HfCo₂, FeGe, FeSi and Cr₃Si lay about 0.1 to 0.2 eV per atom above measured ones, but those of Pt's alloys with Cr or Fe (CrPt₃, FePt, FePt₃ and Fe₃Pt) lay about as far below.", "r²SCAN can give a metal moments that are too large, or that the real one lacks, and can choose the wrong order."], "structure": {"cell": {"a": 7.231}, "sites": [["Y", "4a", 0, 0, 0], ["Zr", "4c", 0.25, 0.25, 0.25], ["Fe", "16e", 0.625, 0.625, 0.625]], "relaxed_in": "r²SCAN", "before_relaxation": {"source": "a calculated one from the Materials Project", "space_group": "F-43m", "cell": {"a": 7.227}, "sites": [["Y", "4a", 0, 0, 0], ["Zr", "4c", 0.25, 0.25, 0.25], ["Fe", "16e", 0.625, 0.625, 0.625]]}}, "values": {"formation_energy_eV_per_atom": -0.079, "energy_above_hull_meV_per_atom": 34, "cohesive_energy_eV_per_atom": 4.82, "band_gap_eV": 0.0, "states_at_fermi_level_per_eV_per_atom": 0.31, "unenhanced_sommerfeld_coefficient_mJ_per_K2_per_mol_of_atoms": 0.74, "density_g_per_cm3": 7.09, "volume_Å3_per_atom": 15.75, "magnetic_order": "ferrimagnetic", "kind_of_order_is_decided_in_this_method": true, "net_moment_μB_per_formula_unit": 6.98, "dimensions_of_bonding": 3, "is_polar": false, "nearest_neighbours_Å": {"Fe–Fe": 2.56, "Y–Fe": 3.0, "Zr–Fe": 3.0}, "neighbours": {"Y": "12 Fe at 3.00 Å and 4 Zr at 3.13 Å", "Zr": "12 Fe at 3.00 Å and 4 Y at 3.13 Å", "Fe": "6 Fe at 2.56 Å, 3 Zr at 3.00 Å and 3 Y at 3.00 Å [icosahedron]"}, "lowest_mixture_of_other_formulas": [{"formula": "YZr2Fe9", "space_group": "R-3m", "share_of_atoms": 0.8, "formation_energy_eV_per_atom": -0.117, "structure_is_from": "Alexandria"}, {"formula": "ZrFe2", "space_group": "Fd-3m", "share_of_atoms": 0.1, "formation_energy_eV_per_atom": -0.199, "structure_is_from": "the Materials Project"}, {"formula": "Y", "share_of_atoms": 0.1}], "energy_above_that_mixture_meV_per_atom": 34}, "run_times": {"relaxation_and_ground_state": ["r²SCAN single point, 2 runs (spin-polarised): 6 s (6 atoms, 5×5×5 k-mesh) and 81 s (12 atoms, 256 k-points, light settings) on 4 vCPUs.", "r²SCAN relaxation, 3 runs (spin-polarised): from 14 s (6 atoms, 432 k-points, 5 steps) to 3.2 min (12 atoms, 192 k-points, 7 steps) on 4 vCPUs (Intel Xeon), summing to 4.8 min.", "r²SCAN single point, 10 runs (light settings): from 5 s (6 atoms, 8×8×8 k-mesh) to 5.9 min (12 atoms, 256 k-points, spin-polarised) on 4 vCPUs, summing to 9.9 min.", "r²SCAN single point, 4 runs (spin-polarised): from 12 s (6 atoms, 8×8×8 k-mesh, light settings) to 6.7 min (12 atoms, 500 k-points) on 4 vCPUs, summing to 7.5 min.", "r²SCAN single point with band energies (6 atoms, 1,024 k-points, bands at 96 k-points, spin-polarised): 67 s on 4 vCPUs (AMD EPYC 7R43).", "Together these used 99 vCPU-minutes."]}}